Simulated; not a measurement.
{"formula": "GdMnO3", "space_group": "Pnma", "property": "relaxed structure and ground state", "method": {"name": "optB88-vdW", "program": "VASP 6.6.1", "in_general": "The crystal is relaxed with density functional theory in VASP, a plane-wave PAW code, using optB88-vdW, a nonlocal van der Waals functional, with spin. DFT starts from a learned potential's guess (PET-MAD or PET-OMat) where that lies near the starting structure, and from the starting structure too where the guess goes far. A few collinear magnetic orders are tried wherever a moment survives, and the relaxation keeps the starting symmetry unless such an order lowers it. All this is at 0 K, for perfectly ordered crystals, without zero-point energy, spin–orbit coupling or a Hubbard U. VASP gives the energies, forces and stresses, and our own optimiser moves the atoms and the cell, with the stress corrected for the finite cutoff.", "caveats": ["This functional's exchange is a GGA's, which makes a magnetic insulator's gap far too narrow, or closes it. In our test rev-vdW-DF2 gave NiCl₂ 1.0 eV, where HSE06 gave 4.2.", "The ground state's runs didn't search the filling of the open d or f shell, so a state of lower energy, perhaps with a gap, may have been missed."]}, "notes": ["This functional's exchange is a GGA's, which makes a magnetic insulator's gap far too narrow, or closes it. In our test rev-vdW-DF2 gave NiCl₂ 1.0 eV, where HSE06 gave 4.2."], "structure": {"cell": {"a": 5.68, "b": 7.612, "c": 5.333}, "sites": [["Gd", "4c", 0.0702, 0.25, 0.4831], ["Mn", "4a", 0, 0, 0], ["O", "4c", 0.4705, 0.25, 0.6], ["O", "8d", 0.193, 0.551, 0.7007]], "relaxed_in": "optB88-vdW", "starting_structure": "a measured one from the Crystallography Open Database", "before_relaxation": {"space_group": "Pnma", "cell": {"a": 5.866, "b": 7.431, "c": 5.318}, "sites": [["Gd", "4c", 0.0807, 0.25, 0.4834], ["Mn", "4a", 0, 0, 0], ["O", "4c", 0.471, 0.25, 0.603], ["O", "8d", 0.1754, 0.5508, 0.7057]]}}, "values": {"volume_Å3_per_atom": 11.53, "density_g_per_cm3": 7.5, "formation_energy_eV_per_atom": -2.898, "band_gap_eV": 0.0, "magnetic_order": "ferrimagnetic", "net_spin_moment_μB_per_formula_unit": 3.0, "largest_atomic_spin_moment_μB": 6.77}, "measured": ["Measured at an unlisted temperature: a = 5.866 Å, b = 7.431 Å and c = 5.318 Å (Mori et al., Materials Letters 54, 238, 2002; COD 1531806). The relaxed volume is 0.5% smaller. In the measured cell, the relaxed fractional coordinates put every atom within 0.11 Å of its measured place."], "notes_on_the_results": {"notes": ["Relaxed GdMnO₃: space group Pnma, 20 atoms in the primitive cell, 11.53 Å³ per atom, 7.50 g/cm³", "Neighbours: Gd has 8 O at 2.29 to 2.66 Å [1 more O at 3.16 Å]. Mn has 6 O (4 at 1.98 and 2 at 2.08 Å) [MnO₆ octahedron]. O1 has 2 Mn at 1.98 Å (147° apart) and 2 Gd at 2.29 and 2.36 Å. O2 has 2 Mn at 1.98 and 2.08 Å (148° apart) and 3 Gd (1 at 2.34, 1 at 2.52 and 1 at 2.66 Å). The shortest Gd–Mn distance is 3.10 Å, Gd–Gd 3.77 Å and Mn–Mn 3.81 Å.", "Formation energy: −2.898 eV per atom, from hcp Gd (space group P6_3/mmc, antiferromagnetic in optB88-vdW, unlike the real metal), antiferromagnetic γ-Mn (space group I4/mmm, not its usual form) and O₂ molecules.", "Magnetism: ferrimagnetic, with a net moment of 3.00 μB per formula unit (μ₀M = 0.607 T). Spins are opposed in all of the Gd–Mn pairs at 3.10 Å and in all at 3.23 Å. The pairs of Mn spins that O bridges at over 140° are Mn–O–Mn at 3.81 Å (147°) and 3.90 Å (148°). The moments within atomic spheres, whose radii are about 0.4 of each atom's shortest bond and so grow with it, are Gd 6.77, Mn −3.24, O1 −0.06, O2 −0.06 μB.", "This is the lowest state found from 42 collinear starts. On the structure relaxed from parallel spins, rougher runs with fewer k-points give the states these energies in meV per Gd or Mn atom, by the share of pairs that are opposed: this order (none of Mn–Mn at 3.83 Å, none at 3.88 Å, none of Gd–Gd at 3.77 Å, none at 3.90 Å and all of Gd–Mn at 3.11 Å), −28; none of Mn–Mn at 3.83 Å, none at 3.88 Å, half of Gd–Gd at 3.77 Å, half at 3.90 Å and 3/4 of Gd–Mn at 3.11 Å, −22; none of Mn–Mn at 3.83 Å, none at 3.88 Å, all of Gd–Gd at 3.77 Å, all at 3.90 Å and half of Gd–Mn at 3.11 Å, −15.3; parallel, 0; all of Mn–Mn at 3.83 Å, all at 3.88 Å, all of Gd–Gd at 3.77 Å, all at 3.90 Å and half of Gd–Mn at 3.11 Å, +58. With each relaxed and with the full k-points, this state lies 29 meV per Gd or Mn atom below parallel spins. The list leaves out further states, from −14.8 up.", "Band gap (optB88-vdW): none, as the valence and conduction bands overlap, by at least 0.16 eV. The density of states at the Fermi level, averaged over about 0.1 eV, is 0.13 per eV per atom. Its spin polarisation is 100%, in favour of the minority spin. It is a half-metal: the majority spin has a gap of 2.72 eV, with the Fermi level 2.54 eV above the gap's lower edge."]}, "run_times": {"this_calculation": ["VASP, optB88-vdW single point, 46 runs (spin-polarised): from 4.2 min to 1.9 h (both of those: 20 atoms, 72 k-points, light settings) on 32 vCPUs, summing to 19 h.", "The learned potential PET-OMat, finite-difference Hessian to precondition DFT's relaxation, 4 runs (20 atoms): 10 to 12 s each on 4 vCPUs (AMD EPYC), summing to 44 s.", "VASP, optB88-vdW relaxation, 4 runs (20 atoms, spin-polarised): from 29 min (200 k-points, 4 steps) to 52 min (96 k-points, 10 steps) on 32 vCPUs, summing to 2.6 h.", "VASP, optB88-vdW single point with band energies (20 atoms, 200 k-points, bands at 527 k-points, spin-polarised): 70 min on 32 vCPUs (AMD EPYC).", "Together these used 732 vCPU-hours."]}}